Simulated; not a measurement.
{"formula": "BiZrSi2O8", "space_group": "I-4m2", "property": "Bader charges", "method": {"name": "r²SCAN, with Bader's analysis of the density", "program": "our DFT code", "known_error": "In our tests on over 100 crystals, our DFT code's and VASP's mean charges of an element differed by 0.01 e in the median, and by about 0.3 e at most, in perchlorates, where our DFT code's match a calculation with all the electrons."}, "notes": ["A Bader charge is not an oxidation state: in a salt it's usually smaller, and in an alloy it also counts how the atoms share the space.", "Our own script averages the atoms' charges, and gives any maximum of the density on a bond between two like atoms of a non-metal or metalloid to those atoms.", "Electrons between the atoms, as in an electride, count as an atom's unless the density has a maximum there.", "The values leave out spin–orbit coupling."], "caution": "The crystal's structure or ground state is in some doubt; see the notes after the results.", "values": {"mean_charges_e": {"Bi": 2.39, "Zr": 2.77, "Si": 3.31, "O": -1.47}, "mean_basin_volumes_Å3": {"Bi": 13.4, "Zr": 9.8, "Si": 2.9, "O": 13.8}}, "structure": {"cell": {"a": 6.76, "c": 6.11}, "sites": [["Bi", "2a", 0, 0, 0], ["Zr", "2c", 0, 0.5, 0.25], ["Si", "2b", 0, 0, 0.5], ["Si", "2d", 0, 0.5, 0.75], ["O", "8i", 0.1875, 0, 0.6698], ["O", "8i", 0.3259, 0, 0.0661]], "relaxed_in": "r²SCAN", "starting_structure": "a calculated one from the Alexandria database"}, "ground_state": {"method": "r²SCAN", "program": "our DFT code", "energy_above_hull_meV_per_atom": 101, "magnetic_order": "none"}, "notes_on_the_results": {"notes": ["The remaining notes are on the crystal's structure and ground state.", "The ground state's Fermi level lies about 0.7 eV below a gap of about 3.3 eV, with 1 hole between them for every 12 atoms.", "By the formula's charges, its Bi has a partly filled s shell, so in the real crystal those ions may split into two valences and open a gap. In our tests BaBiO₃, SrBiO₃ and BiO₂ were metals with one Bi site, but had gaps in lower forms with two."]}, "run_times": {"this_property": ["Our DFT code, r²SCAN single point with Bader charges (12 atoms, 9×9×9 k-mesh): 27 s on 4 vCPUs (AMD EPYC)."]}}